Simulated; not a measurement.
{"series": "Cl adatoms on free-standing monolayers", "what_changes": "the monolayer", "about": "These values are gathered from the members' own records, and the series may have further members that aren't given here. A pair of members is compared in the methods that have both. The methods disagree on it if two put it in opposite orders, each by more than any stated margin, and it's otherwise too close to tell if one is within that margin. Signs are counted likewise. A percentage is null where the mean size is within the margin. Agreement between methods doesn't show that they're right.", "quantities": [{"quantity": "barrier for hopping, in the easiest direction, in eV", "methods_and_checks": ["Plane-wave PAW in the DFT code. Sites and paths were searched on a learned potential that was corrected to each member's first method, and were converged in every semilocal one, while any hybrid's values are single points. A barrier for hopping is the highest saddle on the lowest route that was found from the adatom's lowest site to a copy of it, less that site's energy. On flat faces, mostly of metals, r²SCAN+rVV10's barriers have a median error of 26% against 87 measurements, which misses our mark of 20%. Only 9 of them weren't on metals."], "members": [{"member": "graphene", "r²SCAN+rVV10": 0.012, "rev-vdW-DF2": 0.01, "PBEsol": 0.013}, {"member": "monolayer 1T-HfSe₂", "note": "Its own record lists a doubt.", "r²SCAN+rVV10": 0.551, "rev-vdW-DF2": 0.705, "PBEsol": 0.779, "HSE06": 0.406}, {"member": "monolayer 1T-HfS₂", "note": "Its own record lists a doubt.", "r²SCAN+rVV10": 0.191, "rev-vdW-DF2": 0.324, "PBEsol": 0.382, "HSE06": 0.205}, {"member": "monolayer 1T-PtSe₂", "note": "Its own record lists a doubt.", "r²SCAN+rVV10": 0.287, "rev-vdW-DF2": 0.175, "PBEsol": 0.184, "HSE06": 0.441}, {"member": "monolayer 1T-SnS₂", "r²SCAN+rVV10": 0.392, "rev-vdW-DF2": 0.32, "PBEsol": 0.343, "HSE06": 0.446}, {"member": "monolayer 1T-ZrS₂", "r²SCAN+rVV10": 0.233, "rev-vdW-DF2": 0.362, "PBEsol": 0.406, "HSE06": 0.222}, {"member": "monolayer MoSe₂", "r²SCAN+rVV10": 0.207, "rev-vdW-DF2": 0.118, "PBEsol": 0.115, "HSE06": 0.301}, {"member": "monolayer MoS₂", "r²SCAN+rVV10": 0.29, "rev-vdW-DF2": 0.231, "PBEsol": 0.26, "HSE06": 0.328}, {"member": "monolayer MoTe₂", "r²SCAN+rVV10": 0.118, "rev-vdW-DF2": 0.025, "PBEsol": 0.047, "HSE06": 0.209}, {"member": "monolayer WSe₂", "r²SCAN+rVV10": 0.13, "rev-vdW-DF2": 0.053, "PBEsol": 0.05, "HSE06": 0.23}, {"member": "monolayer WS₂", "r²SCAN+rVV10": 0.226, "rev-vdW-DF2": 0.17, "PBEsol": 0.196, "HSE06": 0.272}, {"member": "monolayer h-BN", "r²SCAN+rVV10": 0.261, "rev-vdW-DF2": 0.205, "PBEsol": 0.216, "HSE06": 0.266}], "agreement": {"margin": 0.02, "all methods": {"on_each_member's_sign": {"agree": 11, "disagree": 0, "too_close_to_tell": 1}, "on_each_pair's_order": {"agree": 38, "disagree": 19, "too_close_to_tell": 9}}, "rev-vdW-DF2 against r²SCAN+rVV10": {"on_each_member's_sign": {"agree": 11, "disagree": 0, "too_close_to_tell": 1}, "on_each_pair's_order": {"agree": 49, "disagree": 9, "too_close_to_tell": 8}, "mean_difference": -0.0167, "mean_absolute_difference_as_percent_of_the_mean_size": 35.6, "mean_absolute_difference_in_changes_between_members_as_percent_of_their_mean_size": 68.0}, "PBEsol against r²SCAN+rVV10": {"on_each_member's_sign": {"agree": 11, "disagree": 0, "too_close_to_tell": 1}, "on_each_pair's_order": {"agree": 49, "disagree": 10, "too_close_to_tell": 7}, "mean_difference": 0.00775, "mean_absolute_difference_as_percent_of_the_mean_size": 37.7, "mean_absolute_difference_in_changes_between_members_as_percent_of_their_mean_size": 82.6}, "HSE06 against r²SCAN+rVV10": {"on_each_member's_sign": {"agree": 11, "disagree": 0}, "on_each_pair's_order": {"agree": 39, "disagree": 5, "too_close_to_tell": 11}, "mean_difference": 0.04, "mean_absolute_difference_as_percent_of_the_mean_size": 26.1, "mean_absolute_difference_in_changes_between_members_as_percent_of_their_mean_size": 64.1}}}, {"quantity": "adsorption energy, in eV", "methods_and_checks": ["Plane-wave PAW in the DFT code. Sites and paths were searched on a learned potential that was corrected to each member's first method, and were converged in every semilocal one, while any hybrid's values are single points. An adsorption energy is from the clean slab and the free atom, and is negative where the atom binds. Against 26 measured adsorption energies of metal atoms, nearly all on metals, r²SCAN+rVV10's median error is 26% (0.53 eV; always guessing the measured median gives 15%), and it binds too strongly in 21. That misses our mark of 10%."], "members": [{"member": "graphene", "r²SCAN+rVV10": -0.87, "rev-vdW-DF2": -1.01, "PBEsol": -0.904}, {"member": "monolayer 1T-HfSe₂", "note": "Its own record lists a doubt.", "r²SCAN+rVV10": -1.199, "rev-vdW-DF2": -1.541, "PBEsol": -1.722, "HSE06+D3(BJ)": -1.027}, {"member": "monolayer 1T-HfS₂", "note": "Its own record lists a doubt.", "r²SCAN+rVV10": -0.749, "rev-vdW-DF2": -1.039, "PBEsol": -1.198, "HSE06+D3(BJ)": -0.711}, {"member": "monolayer 1T-PtSe₂", "note": "Its own record lists a doubt.", "r²SCAN+rVV10": -1.285, "rev-vdW-DF2": -1.449, "PBEsol": -1.556, "HSE06+D3(BJ)": -1.242}, {"member": "monolayer 1T-SnS₂", "r²SCAN+rVV10": -0.755, "rev-vdW-DF2": -0.957, "PBEsol": -1.044, "HSE06+D3(BJ)": -0.702}, {"member": "monolayer 1T-ZrS₂", "r²SCAN+rVV10": -0.895, "rev-vdW-DF2": -1.174, "PBEsol": -1.334, "HSE06+D3(BJ)": -0.876}, {"member": "monolayer MoSe₂", "r²SCAN+rVV10": -1.012, "rev-vdW-DF2": -1.15, "PBEsol": -1.2, "HSE06+D3(BJ)": -0.988}, {"member": "monolayer MoS₂", "r²SCAN+rVV10": -0.847, "rev-vdW-DF2": -0.978, "PBEsol": -1.025, "HSE06+D3(BJ)": -0.802}, {"member": "monolayer MoTe₂", "r²SCAN+rVV10": -1.389, "rev-vdW-DF2": -1.491, "PBEsol": -1.569, "HSE06+D3(BJ)": -1.38}, {"member": "monolayer WSe₂", "r²SCAN+rVV10": -0.973, "rev-vdW-DF2": -1.12, "PBEsol": -1.161, "HSE06+D3(BJ)": -0.951}, {"member": "monolayer WS₂", "r²SCAN+rVV10": -0.811, "rev-vdW-DF2": -0.942, "PBEsol": -0.977, "HSE06+D3(BJ)": -0.777}, {"member": "monolayer h-BN", "r²SCAN+rVV10": -0.64, "rev-vdW-DF2": -0.72, "PBEsol": -0.672, "HSE06+D3(BJ)": -0.503}], "agreement": {"margin": 0.02, "all methods": {"on_each_member's_sign": {"agree": 12, "disagree": 0}, "on_each_pair's_order": {"agree": 50, "disagree": 12, "too_close_to_tell": 4}}, "rev-vdW-DF2 against r²SCAN+rVV10": {"on_each_member's_sign": {"agree": 12, "disagree": 0}, "on_each_pair's_order": {"agree": 57, "disagree": 7, "too_close_to_tell": 2}, "mean_difference": -0.179, "mean_absolute_difference_as_percent_of_the_mean_size": 18.8, "mean_absolute_difference_in_changes_between_members_as_percent_of_their_mean_size": 34.4}, "PBEsol against r²SCAN+rVV10": {"on_each_member's_sign": {"agree": 12, "disagree": 0}, "on_each_pair's_order": {"agree": 50, "disagree": 12, "too_close_to_tell": 4}, "mean_difference": -0.245, "mean_absolute_difference_as_percent_of_the_mean_size": 25.7, "mean_absolute_difference_in_changes_between_members_as_percent_of_their_mean_size": 67.6}, "HSE06+D3(BJ) against r²SCAN+rVV10": {"on_each_member's_sign": {"agree": 11, "disagree": 0}, "on_each_pair's_order": {"agree": 54, "disagree": 0, "too_close_to_tell": 1}, "mean_difference": 0.0542, "mean_absolute_difference_as_percent_of_the_mean_size": 5.6, "mean_absolute_difference_in_changes_between_members_as_percent_of_their_mean_size": 18.5}}}]}